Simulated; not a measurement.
{"subject": "ZnSe with N on 3.12% of the Se sites (6.9×10²⁰ cm⁻³)", "series": ["Dopants on 3.12% of the Se sites of ZnSe (6.9×10²⁰ cm⁻³)", "N on Se in ZnSe"], "host": {"name": "ZnSe", "space_group": "F-43m", "conventional_vectors_ang": {"a": [5.667, 0.0, 0.0], "b": [0.0, 5.667, 0.0], "c": [0.0, 0.0, 5.667]}, "about": "Its lattice was relaxed beforehand in our DFT code, with r²SCAN.", "conduction_edge_at": "Γ", "valence_edge_at": "Γ"}, "cell": {"about": "One neutral dopant in a periodic cell with the undoped lattice, so the dopants form an ordered array, all of them substitutional, with no pairs, clusters or compensating defects. It doesn't show whether so much can be dissolved, or how much of it would be active in a real sample. In particular, one neutral dopant can't form a negative DX centre by taking another's electron.", "formula": "Zn32Se31N", "nearest_dopants_apart_ang": 11.3, "vectors_ang": [[11.333, 0.0, 0.0], [0.0, 11.333, 0.0], [0.0, 0.0, 11.333]]}, "structure": {"method": "r²SCAN in VASP 6.6.1 (our patched build), on a k-mesh of 3×3×3, through Γ, with our own optimiser. PBEsol first relaxed 6 starts with no symmetry in a cell of 64 atoms: the dopant on its site, with its neighbours moved out or in, with a bond broken in either of two ways, and shaken. r²SCAN then relaxed the lowest few there, each with the symmetry that it nearly had, and the best once more with no symmetry and a bond stretched. A form with less symmetry is taken only if it's lower by about 0.03 eV. In r²SCAN, a dopant whose valence differs from the replaced atom's began with a moment, and unless one is given lost it, or was lower without it. A hybrid's own relaxation, which wasn't run, might trap a carrier that this leaves free.", "site": "Se site, beside 4 Zn", "point_group": "-43m", "keeps_the_site's_symmetry": true, "dopant's_move_ang": 0.0, "bonds_ang": ["Zn 1.970", "Zn 1.970", "Zn 1.970", "Zn 1.970"], "the_replaced_atom's_bonds_ang": ["Zn 2.454", "Zn 2.454", "Zn 2.454", "Zn 2.454"], "atoms_near_the_dopant_ang": ["N 0.000 0.000 0.000", "Zn 1.137 -1.137 1.137", "Zn 1.137 1.137 -1.137", "Zn -1.137 -1.137 -1.137", "Zn -1.137 1.137 1.137", "Se -0.022 2.766 2.766", "Se 0.022 2.766 -2.766", "Se 0.022 -2.766 2.766", "Se -0.022 -2.766 -2.766", "Se 2.766 -0.022 2.766", "Se 2.766 0.022 -2.766", "Se 2.766 2.766 -0.022", "Se 2.766 -2.766 0.022", "Se -2.766 0.022 2.766", "Se -2.766 -0.022 -2.766", "Se -2.766 2.766 0.022", "Se -2.766 -2.766 -0.022"]}, "lattice_strain": {"method": "r²SCAN in VASP 6.6.1 (our patched build): the doped cell's stress, less the undoped cell's and corrected for the plane waves' cutoff and the forces left on its atoms, over the host's stiffness. This is the strain that would free the cell, to first order, averaged over the dopant's orientations. It includes the free carriers' own effect. The bands below are at the undoped lattice, and the gap's further change is the undoped host's under this strain, in r²SCAN.", "known_error": "Against measured lattices, for 17 dopants in Si, Ge, diamond, GaAs, GaSb and two oxides, the median error in the strain over the dopants' density was 0.25 Å³, or 9%, with every sign right, which passed our check. In those oxides, Nb's in SrTiO₃ was 1% too large, and Sn's in In₂O₃ 37% too small. It has no layered host.", "mean_linear_strain_percent": -0.667, "linear_strain_over_the_dopants'_density_ang3": -9.7, "gap's_further_change_eV": 0.086}, "bands": {"method": "Each method is a self-consistent run in VASP 6.6.1 (our patched build) on the structure above, with a Gaussian smearing of 0.08 eV and no spin–orbit coupling. Our own script unfolds its orbitals by projecting them on the host's Bloch states. A doped cell's band edge is where most of the weight of the host's edge state has gone, so the dopant's own states may lie in the gap beyond it. Where the dopant splits degenerate states, an edge or valley is the mean of those that fold onto one k-point of the cell. Changes are from the same cell with no dopant, and an edge's own shift is against the mean potential at the cores of the host's atoms beyond the dopant's neighbours. A share on an atom is that of the weight within all the atoms' spheres. Carriers count as free where over half of their orbital (or 35%, if that gives a whole number of them) lies on the host's few states nearest the edge, or nearly all on its nearest dozen, and the edge itself holds some. Two filled orbitals that share one such state evenly count as one. The plane waves reach 430 eV, with the PAW files N_GW, Se_GW and Zn_GW. The undoped host's Fermi surface for that many carriers comes from fine k-meshes of its primitive cell, in the same method, at 0 K, and gives the rigid bands' values. The unfolded band's shift and slope at 4 pairs of k-points then give the values with the dopant, and those with the same carriers in a uniform background in its place. Those points lie away from the array's Bragg planes, on HSE06's surface for the nearest of 0.5, 1, 2 or 3 carriers in the cell. An ordered array also slows an orbital just by mixing in the host's states that it folds nearby, as a random alloy wouldn't. So the slope is divided by that which the same mixture of up to 14 of the nearest would have in the rigid bands. The Fermi level and the edges keep the array's repulsion between those states, except among nearly level ones, whose mean is taken. The optical mass is ne²/ε₀ωp², with ωp unscreened, so a measured plasma edge lies lower by about √ε∞. It has no enhancement by phonons. None of these functionals has the carriers' dynamical screening, which narrows a real doped crystal's gap, and only the hybrid has part of their exchange. The absorption edge is the lowest vertical transition that the carriers don't block, whether or not it's allowed, with no excitons or band tails. The band that holds no carriers is taken to shift as its edge does. The array folds host states near the valence edge onto each other, and the dopant's self-consistent potential mixes them. The scattering potential is the root-mean-square matrix element between those that first become nearly level, about 0.19 eV from the edge and 0.55 Å⁻¹ apart, times the cell's volume. Where a second band is nearly level at the same wavevector, the mean includes the element with it too, which may be zero by symmetry. In the Born approximation the rate of scattering between them goes as its square. It isn't a mobility, and says nothing of scattering between other states. It's left out where the dopant mixes them strongly with further levels.", "known_error": "The masses missed our check against measured plasma energies: for 10 pairs of host and dopant, HSE06's median error was 32%, and the meta-GGAs' 19 to 34%. In HSE06, Mo in In₂O₃ got no mass, and counts as a miss. P in Ge was within 1%, Sn in In₂O₃ about 10% too light, C in GaAs 45% too heavy, and Nb in SrTiO₃ 65% too light. Two labs' masses for Al in ZnO themselves differ by a factor of 1.8. The rise of the absorption edge, or of the Fermi level over the valence edge, missed our check: for 10 donors in oxides and GaN, HSE06's was always above the measured one, by a median of 0.24 eV, or 82%, and the meta-GGAs' by 0.23 to 0.29 eV. It had the right order in 39 of the 41 pairs of one lab's samples that differ by over 0.05 eV. The gap's narrowing by carriers missed our check: for Si in β-Ga₂O₃ and Zn in GaAs, HSE06 gave only about 12% of that inferred from measurements, and the meta-GGAs about 5%. In our tests on F in ZnO and Al in Si, a cutoff of 620 eV with finer grids moved the meta-GGAs' change of gap, Fermi level and mass by at most 1%. For Al in 54 atoms of Si, a finer k-mesh moved HSE06's by 3%, 1% and under 1%. The array's shape matters. For 147 dopants in two shapes of cell, scaled to one concentration, r²SCAN's change of gap differed by a median of 0.012 eV (28% of it), and for one in ten by over 0.04 eV, or more than its own size. Between two shapes of cell, for 120 donors and acceptors in r²SCAN, the dopant's effect on the Fermi level differed by a median of 0.006 eV (2% of its depth), and for one in ten by over 0.04 eV (9%). Its effect on the mass differed by under 4% of the mass for nine in ten. ", "HSE06, a screened hybrid": {"k_mesh": "2×2×2, shifted off Γ", "spin": "It was run without spin.", "outcome": "Each dopant gives 1 free hole to the host's valence band, or 6.9×10²⁰ cm⁻³.", "undoped_gap_eV": 2.381, "gap_change_eV": -0.154, "conduction_edge": {"weight_kept_percent": 96, "on_the_dopant_percent": 2.4}, "valence_edge": {"shift_eV": 0.045, "weight_kept_percent": 96, "on_the_dopant_percent": 2.5}, "free_holes": {"with_the_dopant": {"fermi_level_below_the_valence_edge_eV": 0.139, "fermi_level_below_the_conduction_edge_eV": 2.366, "optical_mass_in_electron_masses": 0.686, "unscreened_plasma_energy_eV": 1.17}, "undoped_in_a_uniform_background": {"gap_change_eV": -0.003, "fermi_level_below_the_valence_edge_eV": 0.151, "absorption_edge's_rise_eV": 0.271, "optical_mass_in_electron_masses": 0.659, "unscreened_plasma_energy_eV": 1.2}, "undoped_with_rigid_bands": {"fermi_level_below_the_valence_edge_eV": 0.147, "absorption_edge's_rise_eV": 0.271, "optical_mass_in_electron_masses": 0.663, "unscreened_plasma_energy_eV": 1.2, "states_at_the_fermi_level_per_eV_cm3": 7.1e+21}}, "band_at_the_fermi_surface": {"slope_over_the_undoped_band's": 0.97, "at_each_pair_of_k_points": [0.97, 0.97, 0.97, 0.97], "with_only_the_seven_nearest_put_down_to_the_array": 0.96, "with_the_array's_own_slowing": 0.95, "weight_kept_percent": 95, "on_the_dopant_percent": 2.3, "mostly_in_its_shell": "p", "on_the_replaced_atom_when_undoped_percent": 2.5}, "scattering_potential_for_holes_eV_ang3": 46.0}, "r²SCAN, a meta-GGA": {"k_mesh": "6×6×6, shifted off Γ", "spin": "It was run without spin.", "outcome": "Each dopant gives 1 free hole to the host's valence band, or 6.9×10²⁰ cm⁻³.", "undoped_gap_eV": 1.851, "gap_change_eV": -0.142, "conduction_edge": {"shift_eV": -0.12, "weight_kept_percent": 94, "on_the_dopant_percent": 2.6}, "valence_edge": {"shift_eV": 0.021, "weight_kept_percent": 96, "on_the_dopant_percent": 2.8}, "free_holes": {"with_the_dopant": {"fermi_level_below_the_valence_edge_eV": 0.132, "fermi_level_below_the_conduction_edge_eV": 1.841, "absorption_edge's_rise_eV": 0.112, "optical_mass_in_electron_masses": 0.721, "unscreened_plasma_energy_eV": 1.15}, "undoped_in_a_uniform_background": {"gap_change_eV": 0.019, "fermi_level_below_the_valence_edge_eV": 0.143, "absorption_edge's_rise_eV": 0.284, "optical_mass_in_electron_masses": 0.69, "unscreened_plasma_energy_eV": 1.17}, "undoped_with_rigid_bands": {"fermi_level_below_the_valence_edge_eV": 0.143, "absorption_edge's_rise_eV": 0.265, "optical_mass_in_electron_masses": 0.686, "unscreened_plasma_energy_eV": 1.18, "states_at_the_fermi_level_per_eV_cm3": 7.3e+21}, "rigid_bands'_change_with_spin_orbit_coupling": {"fermi_level's_depth_eV": 0.086, "optical_mass_percent": 22}}, "band_at_the_fermi_surface": {"slope_over_the_undoped_band's": 0.95, "at_each_pair_of_k_points": [0.95, 0.95, 0.95, 0.95], "with_only_the_seven_nearest_put_down_to_the_array": 0.95, "with_the_array's_own_slowing": 0.94, "weight_kept_percent": 95, "on_the_dopant_percent": 2.7, "mostly_in_its_shell": "p", "on_the_replaced_atom_when_undoped_percent": 2.4}, "scattering_potential_for_holes_eV_ang3": 37.0}, "TASK, a meta-GGA made for band gaps": {"k_mesh": "6×6×6, shifted off Γ", "spin": "It was run without spin.", "outcome": "Each dopant gives 1 free hole to the host's valence band, or 6.9×10²⁰ cm⁻³.", "undoped_gap_eV": 2.813, "gap_change_eV": -0.188, "conduction_edge": {"shift_eV": -0.168, "weight_kept_percent": 92, "on_the_dopant_percent": 3.2}, "valence_edge": {"shift_eV": 0.02, "weight_kept_percent": 96, "on_the_dopant_percent": 3.1}, "free_holes": {"with_the_dopant": {"fermi_level_below_the_valence_edge_eV": 0.134, "fermi_level_below_the_conduction_edge_eV": 2.759, "optical_mass_in_electron_masses": 0.722, "unscreened_plasma_energy_eV": 1.15}, "undoped_in_a_uniform_background": {"gap_change_eV": 0.019, "fermi_level_below_the_valence_edge_eV": 0.145, "absorption_edge's_rise_eV": 0.28, "optical_mass_in_electron_masses": 0.689, "unscreened_plasma_energy_eV": 1.17}, "undoped_with_rigid_bands": {"fermi_level_below_the_valence_edge_eV": 0.145, "absorption_edge's_rise_eV": 0.262, "optical_mass_in_electron_masses": 0.686, "unscreened_plasma_energy_eV": 1.18, "states_at_the_fermi_level_per_eV_cm3": 7.2e+21}}, "band_at_the_fermi_surface": {"slope_over_the_undoped_band's": 0.95, "at_each_pair_of_k_points": [0.94, 0.95, 0.95, 0.95], "with_only_the_seven_nearest_put_down_to_the_array": 0.95, "with_the_array's_own_slowing": 0.94, "weight_kept_percent": 95, "on_the_dopant_percent": 3.2, "mostly_in_its_shell": "p", "on_the_replaced_atom_when_undoped_percent": 2.4}, "scattering_potential_for_holes_eV_ang3": 32.0}, "LAK, a meta-GGA made for gaps and bonding": {"k_mesh": "6×6×6, shifted off Γ", "spin": "It was run without spin.", "outcome": "Each dopant gives 1 free hole to the host's valence band, or 6.9×10²⁰ cm⁻³.", "undoped_gap_eV": 2.323, "gap_change_eV": -0.173, "conduction_edge": {"shift_eV": -0.143, "weight_kept_percent": 93, "on_the_dopant_percent": 2.8}, "valence_edge": {"shift_eV": 0.03, "weight_kept_percent": 96, "on_the_dopant_percent": 3.2}, "free_holes": {"with_the_dopant": {"fermi_level_below_the_valence_edge_eV": 0.129, "fermi_level_below_the_conduction_edge_eV": 2.279, "optical_mass_in_electron_masses": 0.748, "unscreened_plasma_energy_eV": 1.13}, "undoped_in_a_uniform_background": {"gap_change_eV": 0.013, "fermi_level_below_the_valence_edge_eV": 0.14, "absorption_edge's_rise_eV": 0.27, "optical_mass_in_electron_masses": 0.713, "unscreened_plasma_energy_eV": 1.15}, "undoped_with_rigid_bands": {"fermi_level_below_the_valence_edge_eV": 0.141, "absorption_edge's_rise_eV": 0.258, "optical_mass_in_electron_masses": 0.709, "unscreened_plasma_energy_eV": 1.16, "states_at_the_fermi_level_per_eV_cm3": 7.4e+21}}, "band_at_the_fermi_surface": {"slope_over_the_undoped_band's": 0.95, "at_each_pair_of_k_points": [0.94, 0.95, 0.95, 0.95], "with_only_the_seven_nearest_put_down_to_the_array": 0.95, "with_the_array's_own_slowing": 0.94, "weight_kept_percent": 95, "on_the_dopant_percent": 3.2, "mostly_in_its_shell": "p", "on_the_replaced_atom_when_undoped_percent": 2.4}, "scattering_potential_for_holes_eV_ang3": 32.0}}, "run_times": ["PBEsol relaxation of a doped cell in VASP, 6 runs (64 atoms): 606 to 1,410 s each on 8 vCPUs (AMD EPYC, Intel Xeon).", "r²SCAN relaxation of a doped cell in VASP, 2 runs (64 atoms): 1,785 to 5,224 s each on 32 vCPUs (AMD EPYC).", "r²SCAN bands of the doped cell in VASP (64 atoms): 1,147 s on 32 vCPUs (Intel Xeon).", "r²SCAN stress of the doped cell in VASP (64 atoms): 1,861 s on 32 vCPUs (AMD EPYC).", "r²SCAN stress of the undoped cell in VASP (64 atoms): 1,134 s on 32 vCPUs (AMD EPYC).", "r²SCAN bands of the undoped cell in VASP (64 atoms): 1,264 s on 32 vCPUs (Intel Xeon).", "r²SCAN bands of the undoped cell with carriers in a uniform background in VASP (64 atoms): 1,247 s on 32 vCPUs (AMD EPYC).", "TASK bands of the doped cell in VASP (64 atoms): 2,210 s on 32 vCPUs (AMD EPYC).", "TASK bands of the undoped cell in VASP (64 atoms): 1,152 s on 32 vCPUs (Intel Xeon).", "TASK bands of the undoped cell with carriers in a uniform background in VASP (64 atoms): 2,470 s on 32 vCPUs (AMD EPYC).", "LAK bands of the doped cell in VASP (64 atoms): 1,316 s on 32 vCPUs (AMD EPYC).", "LAK bands of the undoped cell in VASP (64 atoms): 1,129 s on 32 vCPUs (AMD EPYC).", "LAK bands of the undoped cell with carriers in a uniform background in VASP (64 atoms): 803 s on 32 vCPUs (Intel Xeon).", "HSE06 bands of the doped cell in VASP (64 atoms): 6,099 s on 32 vCPUs (AMD EPYC).", "HSE06 bands of the undoped cell in VASP (64 atoms): 6,541 s on 32 vCPUs (AMD EPYC).", "HSE06 bands of the undoped cell with carriers in a uniform background in VASP (64 atoms): 5,053 s on 32 vCPUs (Intel Xeon)."]}